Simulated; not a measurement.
{"formula": "BaMnWO6", "space_group": "P312", "property": "relaxed structure and formation energy", "method": {"name": "r²SCAN+U (U = 1.7 eV on Mn and 3 eV on W)", "program": "dft", "known_error": "On oxides and halides with a U in our tests, it missed measured formation enthalpies by 0.03 eV per atom and volumes by 1% on average. Its competing phases and elements may have used any of our builds. Put on one zero, their energies agreed within 0.13 meV per atom in nine of ten, but about one magnetic run in fifty ended in another state."}, "notes": ["A learned potential took the relaxation's first steps, and DFT finished it. No distortion of lower symmetry was looked for, except any that an order of spins or orbitals brings, so the crystal may be unstable against one.", "The values with spin–orbit coupling rest on a further run, with no atom moved and the spins started along c. All the others leave it out.", "The hull is built from a list of measured and predicted phases of these elements, in the same method. Most of those were relaxed by a learned potential and then loosely by DFT, which in a few left the potential's cell as it was.", "The energies of the metals with a U, and of O₂, F₂ and Cl₂, each have a shift that is fitted to measured formation enthalpies.", "The formation energy is relative to bcc Ba, Mn's fitted energy, W's fitted energy and O₂'s fitted energy.", "Our list of phases has no other structure of this formula, so none was compared.", "The formation energy isn't corrected for spin–orbit coupling.", "In our tests on oxides, the gap in r²SCAN with a U missed measured ones by 0.5 eV on average, and was about as often too wide as too narrow.", "r²SCAN+U can choose the wrong magnetic order, or give one to a crystal that really has none."], "caution": "Some of these results are doubtful; see the notes after them.", "structure": {"cell": {"a": 5.122, "c": 5.737}, "sites": [["Ba", "1a", 0, 0, 0], ["Mn", "1d", "1/3", "2/3", 0.5], ["W", "1f", "2/3", "1/3", 0.5], ["O", "6l", 0.002, 0.3932, 0.6879]], "relaxed_in": "r²SCAN+U (U = 1.7 eV on Mn and 3 eV on W)", "before_relaxation": {"source": "a calculated one from the Alexandria database", "space_group": "P312", "cell": {"a": 5.217, "c": 5.805}, "sites": [["Ba", "1a", 0, 0, 0], ["Mn", "1d", "1/3", "2/3", 0.5], ["W", "1f", "2/3", "1/3", 0.5], ["O", "6l", 0.0014, 0.3907, 0.689]]}}, "values": {"formation_energy_eV_per_atom": -2.454, "energy_above_hull_meV_per_atom": 32, "band_gap_eV": 2.51, "gap_is_direct": false, "least_direct_gap_eV": 2.55, "density_g_per_cm3": 6.01, "volume_Å3_per_atom": 14.48, "magnetic_order": "ferromagnetic", "kind_of_order_is_decided_in_this_method": false, "net_moment_μB_per_formula_unit": 3.0, "band_gap_with_spin_orbit_eV": 2.53, "dimensions_of_bonding": 3, "is_polar": false, "nearest_neighbours_Å": {"Mn–O": 1.9, "W–O": 1.92, "Ba–O": 2.69}, "neighbours": {"Ba": "6 O at 2.69 Å [BaO₆ octahedron, angles 81 to 100°; 6 more O at 3.59 Å]", "Mn": "6 O at 1.90 Å [MnO₆ octahedron, angles 79 to 101°]", "W": "6 O at 1.92 Å [WO₆ octahedron, angles 78 to 101°]", "O": "1 Mn at 1.90 Å, 1 W at 1.92 Å (Mn–O–W 101°) and 1 Ba at 2.69 Å"}, "shortest_distances_of_other_pairs_Å": {"Mn–W": 2.96}, "lowest_mixture_of_other_formulas": [{"formula": "BaWO4", "space_group": "I4_1/a", "share_of_atoms": 0.667, "formation_energy_eV_per_atom": -2.812, "structure_is_from": "the Materials Project"}, {"formula": "MnO2", "space_group": "P4_2/mnm", "share_of_atoms": 0.333, "formation_energy_eV_per_atom": -1.836, "structure_is_from": "the Materials Project"}], "energy_above_that_mixture_meV_per_atom": 32}, "notes_on_the_results": {"notes": ["Through its 6 O, Ba shares corners with 6 Mn and 6 W. Through its 6 O, Mn shares edges with 3 W, and corners with 6 Ba. Through its 6 O, W shares edges with 3 Mn, and corners with 6 Ba.", "The magnetic order is undecided, since the lowest states are too close to rank with confidence.", "The gap depends on the order: in r²SCAN+U and on the same k-points, another state, with opposed spins and no net moment, has a gap that is 0.10 eV wider.", "Occupations of the d shells' natural orbitals, out of 1 for each spin, with U = 1.7 eV on Mn and 3 eV on W: Mn, majority 0.99 × 3, 0.49 × 2 and minority 0.32 × 2, 0.13 × 2, 0.11; W, majority 0.40 × 2, 0.36 × 2, 0.31 and minority 0.40 × 2, 0.33 × 2, 0.30.", "The band gap is indirect, from K to a point near k = (0.67, −0.33, 0.38). Both edges of the gap belong to the majority spin. The least direct gap within one spin lies at a point near k = (0.66, −0.33, 0.07). Here k is in the reciprocal axes of the conventional cell."]}, "run_times": {"relaxation_and_ground_state": ["The learned potential PET-OMat, first guess at the structure, which DFT may not use (9 atoms): 7 s on 4 vCPUs (Intel Xeon).", "r²SCAN+U single point, 7 runs (spin-polarised): from 12 s (9 atoms, 4×4×4 k-mesh, light settings) to 40 s (9 atoms, 8×8×8 k-mesh) on 4 vCPUs (AMD EPYC), summing to 2.7 min.", "r²SCAN+U single point, 3 runs (spin-polarised): from 20 s (36 atoms, 16 k-points, light settings) to 1.7 min (36 atoms, 128 k-points) on 16 vCPUs (AMD EPYC), summing to 2.4 min.", "r²SCAN+U relaxation (9 atoms, 81 k-points, spin-polarised, 6 steps): 23 s on 4 vCPUs (AMD EPYC).", "r²SCAN+U single point (9 atoms, 4×4×4 k-mesh, light settings): 7 s on 4 vCPUs (AMD EPYC).", "r²SCAN+U single point with band energies, 3 runs (9 atoms, 8×8×8 k-mesh, spin-polarised): from 19 s (bands at 36 k-points) to 25 s (bands at 68 k-points) on 16 vCPUs (AMD EPYC), summing to 63 s.", "r²SCAN+U single point with band energies (9 atoms, 4×4×4 k-mesh, bands at 17 k-points, spin-polarised): 25 s on 4 vCPUs (AMD EPYC).", "r²SCAN+U+SOC single point with band energies (9 atoms, 4×4×4 k-mesh, bands at 17 k-points): 81 s on 4 vCPUs (AMD EPYC).", "Together these used 75 vCPU-minutes."]}}